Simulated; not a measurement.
{"formula": "NaCaB5O6(OH)6·5H2O", "space_group": "P-1", "property": "relaxed structure and ground state", "method": {"name": "r²SCAN+D4", "program": "dft", "in_general": "The crystal is relaxed with density functional theory in a plane-wave PAW code, using r²SCAN+D4, with spin. That is r²SCAN, a meta-GGA functional, with the D4 correction for dispersion forces. DFT starts from a learned potential's guess (PET-MAD or PET-OMat) where that lies near the starting structure, and from the starting structure too where the guess goes far. A few collinear magnetic orders are tried wherever a moment survives, and the relaxation keeps the starting symmetry unless such an order lowers it. All this is at 0 K, for perfectly ordered crystals, without zero-point energy, spin–orbit coupling or a Hubbard U. D4 adds an attraction between pairs of atoms, whose strength goes by their elements, their numbers of neighbours and their estimated charges, and a term for triples. For many elements the pairs' strength can change abruptly with the number of neighbours, which put steps of up to 40 meV per atom in the energies of their measured crystals as we scaled the cells. Such steps turned up with Be, Na, Mg, K, Ca, Cr, Mn, Fe, Co, Ni, Rb, Sr, Tc, Ru, Pd, In, Sn, Cs, Ba, Eu, Re, Os, Tl and Pb, though seldom with some of them. Smaller ones, of up to about 7 meV per atom, also turned up with some of the other elements, most often Mo and W."}, "notes": ["The dispersion term of r²SCAN+D4 can change abruptly with an atom's number of neighbours. As we scaled measured crystals' cells, this put steps of up to 18 meV per atom in the energies of some with Na, and of up to 25 meV per atom in the energies of some with Ca. We didn't check this crystal or its elements' references for such a step. One could make its cell and energy wrong."], "values": {"volume_Å3_per_atom": 8.25, "density_g_per_cm3": 2.04, "formation_energy_eV_per_atom": -1.749, "band_gap_eV": 5.9, "least_direct_gap_eV": 5.95, "magnetic_order": "none"}, "structure": {"cell": {"a": 6.579, "b": 8.694, "c": 12.698, "alpha": 105.32, "beta": 90.4, "gamma": 108.64}, "sites": [["Na", "2i", 0.2468, 0.4747, 0.0005], ["Ca", "2i", 0.3021, 0.1426, 0.5268], ["H", "2i", 0.0297, 0.7867, 0.5533], ["H", "2i", 0.0926, 0.5827, 0.8421], ["H", "2i", 0.0667, 0.0829, 0.7095], ["H", "2i", 0.0969, 0.0991, 0.919], ["H", "2i", 0.1254, 0.1457, 0.1092], ["H", "2i", 0.1159, 0.3998, 0.3248], ["H", "2i", 0.1305, 0.8218, 0.8167], ["H", "2i", 0.1851, 0.4339, 0.6318], ["H", "2i", 0.2968, 0.0742, 0.7305], ["H", "2i", 0.3357, 0.1875, 0.9722], ["H", "2i", 0.2891, 0.5782, 0.4809], ["H", "2i", 0.3234, 0.8029, 0.0905], ["H", "2i", 0.3283, 0.7975, 0.9639], ["H", "2i", 0.4312, 0.535, 0.6439], ["H", "2i", 0.3945, 0.3608, 0.8024], ["H", "2i", 0.493, 0.4454, 0.1797], ["B", "2i", 0.1017, 0.6494, 0.2274], ["B", "2i", 0.2197, 0.7635, 0.4275], ["B", "2i", 0.212, 0.1896, 0.2754], ["B", "2i", 0.333, 0.9487, 0.2993], ["B", "2i", 0.4263, 0.8235, 0.7702], ["O", "2i", 0.0032, 0.483, 0.8634], ["O", "2i", 0.0615, 0.112, 0.1727], ["O", "2i", 0.0735, 0.8408, 0.4946], ["O", "2i", 0.092, 0.6254, 0.3298], ["O", "2i", 0.1487, 0.3171, 0.3536], ["O", "2i", 0.1874, 0.1888, 0.981], ["O", "2i", 0.2098, 0.7993, 0.2088], ["O", "2i", 0.2102, 0.0639, 0.3315], ["O", "2i", 0.2205, 0.1467, 0.7126], ["O", "2i", 0.2396, 0.7615, 0.8167], ["O", "2i", 0.3209, 0.4313, 0.6022], ["O", "2i", 0.3369, 0.6993, 0.4934], ["O", "2i", 0.381, 0.8971, 0.3938], ["O", "2i", 0.3925, 0.772, 0.0233], ["O", "2i", 0.4323, 0.2644, 0.2418], ["O", "2i", 0.4642, 0.9694, 0.7423], ["O", "2i", 0.4839, 0.4645, 0.8559]], "relaxed_in": "r²SCAN+D4", "starting_structure": "a measured one from the Crystallography Open Database", "before_relaxation": {"space_group": "P-1", "cell": {"a": 6.678, "b": 8.816, "c": 12.87, "alpha": 104.98, "beta": 90.36, "gamma": 109.05}, "sites": [["Na", "2i", 0.2438, 0.4774, 0.0015], ["Ca", "2i", 0.3042, 0.1422, 0.5256], ["H", "2i", 0.025, 0.807, 0.545], ["H", "2i", 0.078, 0.555, 0.842], ["H", "2i", 0.088, 0.092, 0.718], ["H", "2i", 0.113, 0.12, 0.931], ["H", "2i", 0.122, 0.134, 0.127], ["H", "2i", 0.128, 0.379, 0.331], ["H", "2i", 0.147, 0.811, 0.813], ["H", "2i", 0.229, 0.439, 0.627], ["H", "2i", 0.285, 0.086, 0.73], ["H", "2i", 0.294, 0.192, 0.973], ["H", "2i", 0.302, 0.603, 0.478], ["H", "2i", 0.336, 0.798, 0.078], ["H", "2i", 0.338, 0.809, 0.979], ["H", "2i", 0.418, 0.513, 0.634], ["H", "2i", 0.421, 0.392, 0.816], ["H", "2i", 0.487, 0.445, 0.165], ["B", "2i", 0.1005, 0.6536, 0.23], ["B", "2i", 0.2166, 0.7656, 0.4263], ["B", "2i", 0.2179, 0.1891, 0.276], ["B", "2i", 0.3315, 0.9494, 0.2998], ["B", "2i", 0.4276, 0.8263, 0.7697], ["O", "2i", 0.0025, 0.4776, 0.8597], ["O", "2i", 0.0631, 0.1132, 0.1772], ["O", "2i", 0.0735, 0.842, 0.4932], ["O", "2i", 0.0888, 0.6299, 0.3308], ["O", "2i", 0.1639, 0.3183, 0.3531], ["O", "2i", 0.185, 0.1925, 0.9794], ["O", "2i", 0.2071, 0.8015, 0.211], ["O", "2i", 0.216, 0.065, 0.3323], ["O", "2i", 0.224, 0.1462, 0.7106], ["O", "2i", 0.2405, 0.7617, 0.813], ["O", "2i", 0.3302, 0.4293, 0.6021], ["O", "2i", 0.3317, 0.7008, 0.4915], ["O", "2i", 0.3792, 0.8976, 0.3934], ["O", "2i", 0.3893, 0.7748, 0.0235], ["O", "2i", 0.4333, 0.2591, 0.2398], ["O", "2i", 0.4664, 0.9711, 0.7424], ["O", "2i", 0.487, 0.4707, 0.8586]]}}, "measured": ["Measured at an unlisted temperature: a = 6.678 Å, b = 8.816 Å, c = 12.870 Å, α = 104.98°, β = 90.36° and γ = 109.05° (Ghose et al., American Mineralogist 63, 160, 1978; COD 9000600). The relaxed volume is 4.1% smaller. In the measured cell, the relaxed fractional coordinates put every atom but H within 0.10 Å of its measured place, and every H within 0.30 Å. A measured place of H is often rough, above all where it was found with X-rays, which hardly see H and put it too near the atom that it is bonded to."], "notes_on_the_results": {"notes": ["Relaxed NaCaB₅O₆(OH)₆·5H₂O: space group P-1, 80 atoms in the primitive cell, 8.25 Å³ per atom, 2.04 g/cm³", "Neighbours: Na has 6 O at 2.33 to 2.43 Å [NaO₆ octahedron, angles 83 to 106°]. Ca has 8 O at 2.39 to 2.55 Å [1 more O at 3.30 Å]. H1, H3, H4, H5, H8, H13, H14, H15 and H16 have 1 O at 0.97 to 0.98 Å, and face 1 O at 1.79 to 1.90 Å (O–H···O 154 to 176°). H2, H7, H9, H10 and H12 have 1 O at 0.98 to 1.01 Å, and face 1 O at 1.54 to 1.71 Å (O–H···O 162 to 175°). H6 has 1 O at 0.97 Å, and faces 1 O at 2.00 Å (O–H···O 156°). H11 has 1 O at 0.97 Å, and faces 1 O at 2.29 Å (O–H···O 128°). B1 and B5 have 3 O at 1.35 to 1.38 Å. B2, B3 and B4 have 4 O at 1.45 to 1.50 Å. O1 has 1 H at 0.99 Å, 1 B at 1.38 Å and 2 Na at 2.39 and 2.43 Å. O2, O5 and O10 have 1 H at 0.97 to 1.01 Å and 1 B at 1.38 to 1.49 Å. O3 has 1 H at 0.98 Å, 1 B at 1.49 Å and 2 Ca at 2.49 and 2.54 Å. O4, O7, O15 and O16 have 2 B at 1.35 to 1.50 Å (120 to 123° apart). O6 and O14 have 2 H at 0.97 to 0.99 Å (106 to 110° apart) and 1 Na at 2.33 to 2.39 Å. O8 has 2 B at 1.45 and 1.46 Å (123° apart) and 1 Ca at 2.41 Å. O9 and O11 have 2 H at 0.97 to 0.99 Å (105 to 106° apart) and 1 Ca at 2.40 to 2.42 Å. O12 has 1 H at 0.97 Å, 1 B at 1.46 Å and 1 Ca at 2.39 Å. O13 has 2 B at 1.45 and 1.46 Å (121° apart) and 2 Ca at 2.47 and 2.55 Å. O17 has 2 H at 0.98 Å (106° apart) and 2 Na at 2.36 and 2.42 Å (Na–O–Na 85°). The shortest Na–Na distance is 3.22 Å and Ca–Ca 3.90 Å.", "The strongest bonds, judged by their lengths, form layers, and the shortest contact between those is H–O at 1.66 Å. Between atoms other than H it is O–O at 2.65 Å.", "DFT ends in this structure both from the starting structure and from a learned potential's guess.", "Formation energy: −1.749 eV per atom, from bcc Na (space group Im-3m), fcc Ca (space group Fm-3m), H₂ molecules, α-rhombohedral B (space group R-3m) and O₂ molecules.", "Magnetism: no moments survive from a start with parallel spins.", "Band gap (r²SCAN+D4): 5.90 eV, indirect, from the zone-boundary point k = (0, 0.5, −0.5) to Γ. The least direct gap is 5.95 eV, at Γ. Here k is in the reciprocal axes of the conventional cell."]}, "run_times": {"this_calculation": ["The learned potential PET-MAD, first guess at the structure, which DFT may not use (80 atoms): 41 s on 4 vCPUs (AMD EPYC).", "r²SCAN+D4 single point, 2 runs (80 atoms, 18 k-points, spin-polarised): 31 s each on 16 vCPUs (AMD EPYC).", "r²SCAN+D4 relaxation, 3 runs (80 atoms): from 34 s (18 k-points, 8 steps) to 43 s (64 k-points, 2 steps) on 16 vCPUs, summing to 1.9 min.", "r²SCAN+D4 single point with band energies, 2 runs (80 atoms, 18 k-points): 28 s (bands at 37 k-points) and 33 s (bands at 93 k-points) on 16 vCPUs.", "Together these used 65 vCPU-minutes."]}}